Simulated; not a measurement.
{"formula": "PbF2", "space_group": "Fm-3m", "property": "the optical frequencies, with the atoms that move in each", "method": {"name": "lattice dynamics at Γ, starting from the crystal as relaxed in revPBE+D3", "program": "our DFT code", "run_in": "revPBE+D3", "as_run": ["Our DFT code calculated the vibrations at Γ by perturbation theory in revPBE+D3, for the relaxed crystal."], "in_general": "The harmonic frequencies at the zone centre of the primitive cell are calculated in the ground state's own method and magnetic order, for a metal or an insulator. They leave out the longitudinal shift, anharmonicity and the rest of the zone, so they can't show that a crystal is stable. Against 15 or more crystals' measurements, r²SCAN's and HSE06's highest frequency was typically 2 or 3% off, more if soft. Our DFT code gives the force constants, or VASP the forces on displaced atoms, from which our own scripts take them. The scripts impose the crystal's symmetry and the acoustic sum rule, and find the modes."}, "notes": ["Our DFT code calculated the vibrations at Γ by perturbation theory in revPBE+D3, for the relaxed crystal."], "structure": {"cell": {"a": 6}, "sites": [["Pb", "4a", 0, 0, 0], ["F", "8c", 0.25, 0.25, 0.25]], "relaxed_in": "revPBE+D3", "starting_structure": "a measured one from the Crystallography Open Database"}, "values": {"lowest_optical_vibration_at_Γ_in_cm⁻¹": 99, "highest_vibration_at_Γ_without_the_longitudinal_shift_in_cm⁻¹": 242}, "notes_on_the_results": {"notes": ["Optical vibrations at Γ in cm⁻¹, each with the element that has the largest share of its kinetic energy: 99 (×3, 85% F), 242 (×3, 100% F). In a polar crystal these are the transverse frequencies.", "Each element's frequency in cm⁻¹, if one of its atoms moved in every primitive cell, all in step, with the other atoms held, as a root mean square over sites and directions: Pb 39 and F 183. The root mean square of all the frequencies at Γ, with the three acoustic ones as zero, is 151 cm⁻¹."]}, "run_times": {"this_calculation": ["Our DFT code, revPBE+D3 DFPT Γ-point phonons with their ground state (3 atoms, 6×6×6 k-mesh): 2 s on 4 vCPUs (Intel Xeon)."]}}